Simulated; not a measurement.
{"formula": "Sr2ZnPN", "space_group": "P2_1/m", "property": "Bader charges", "method": {"name": "r²SCAN, with Bader's analysis of the density", "program": "our DFT code", "known_error": "In our tests on over 100 crystals, our DFT code's and VASP's mean charges of an element differed by 0.01 e in the median, and by about 0.3 e at most, in perchlorates, where our DFT code's match a calculation with all the electrons."}, "notes": ["A Bader charge is not an oxidation state: in a salt it's usually smaller, and in an alloy it also counts how the atoms share the space.", "Our own script averages the atoms' charges, and gives any maximum of the density on a bond between two like atoms of a non-metal or metalloid to those atoms.", "The remaining notes are on the crystal's structure and ground state.", "The gap in r²SCAN is typically 20 to 30% too narrow, by our tests."], "structure": {"cell": {"a": 6.794, "b": 3.947, "c": 8.505, "beta": 108}, "sites": [["Sr", "2e", 0.1826, 0.25, 0.3794], ["Sr", "2e", 0.2042, 0.25, 0.966], ["Zn", "2e", 0.5281, 0.25, 0.7475], ["P", "2e", 0.6753, 0.25, 0.3003], ["N", "2e", 0.824, 0.25, 0.8264]], "relaxed_in": "r²SCAN", "starting_structure": "a calculated one from the Alexandria database"}, "values": {"mean_charges_e": {"Sr": 1.44, "Zn": 0.47, "P": -1.54, "N": -1.81}, "mean_basin_volumes_Å3": {"Sr": 19.2, "Zn": 16.0, "P": 35.0, "N": 18.9}}, "ground_state": {"method": "r²SCAN", "program": "our DFT code", "energy_above_hull_meV_per_atom": 0, "magnetic_order": "none"}, "run_times": {"this_property": ["Our DFT code, r²SCAN single point with Bader charges (10 atoms, 168 k-points): 17 s on 4 vCPUs (AMD EPYC)."]}}